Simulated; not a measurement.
{"formula": "Sr2La2CuTi3O12", "space_group": "P4/mmm", "property": "magnetic ground state among collinear orders", "method": {"name": "r²SCAN", "program": "dft", "known_error": "On insulators without a U in our tests, it told rightly whether a magnet has a net moment or is an antiferromagnet in 124 of 135, missed measured ordered moments by 0.4 μB on average, and gave an order to 9 of 22 that really have none. Its competing phases and elements may have used any of our builds. Put on one zero, their energies agreed within 0.13 meV per atom in nine of ten, but about one magnetic run in fifty ended in another state."}, "notes": ["The moments are spins alone, and a site's is that within a sphere whose radius is about 0.4 of its atom's shortest bond."], "caution": "Some of these results are doubtful; see the notes after them.", "structure": {"cell": {"a": 3.851, "c": 17.046}, "sites": [["Sr", "2g", 0, 0, 0.0994], ["La", "2g", 0, 0, 0.3737], ["Cu", "1c", 0.5, 0.5, 0], ["Ti", "1d", 0.5, 0.5, 0.5], ["Ti", "2h", 0.5, 0.5, 0.2527], ["O", "2e", 0, 0.5, 0.5], ["O", "2f", 0, 0.5, 0], ["O", "2h", 0.5, 0.5, 0.15], ["O", "2h", 0.5, 0.5, 0.3871], ["O", "4i", 0, 0.5, 0.2764]], "relaxed_in": "r²SCAN", "starting_structure": "a calculated one from the Open Quantum Materials Database"}, "values": {"magnetic_order": "antiferromagnetic", "kind_of_order_is_decided_in_this_method": true, "net_moment_μB_per_formula_unit": 0.0, "site_moments_μB": {"Cu": [0.5, -0.5]}, "list_of_orders": [{"order": "the ground state's order (spins opposed in all of the Cu–Cu pairs at 3.85 Å and all at 17.04 Å)", "energy_meV_per_magnetic_atom": -77}, {"order": "spins opposed in all of the Cu–Cu pairs at 3.85 Å and none at 17.04 Å", "energy_meV_per_magnetic_atom": -64}, {"order": "parallel spins (0.2 μB on Cu)", "energy_meV_per_magnetic_atom": 0}, {"order": "spins opposed in none of the Cu–Cu pairs at 3.85 Å and all at 17.04 Å (0.2 μB on Cu)", "energy_meV_per_magnetic_atom": 0.0}]}, "ground_state": {"method": "r²SCAN", "program": "dft", "energy_above_hull_meV_per_atom": 37}, "notes_on_the_results": {"notes": ["By their coarse meshes of k-points, the list's energies can be several meV off.", "Spins are opposed in all of the Cu–Cu pairs at 3.85 Å and in none at 5.45 Å. The spins form alternating (111) layers, 2.7 Å apart. The pairs that O bridges at over 140° are Cu–O–Cu at 3.85 Å (180°), all opposed.", "This is the lowest state found from 12 collinear starts. The list's distances and energies, per Cu, are from rougher runs with fewer k-points, on the structure relaxed from parallel spins. With the two compared states relaxed and with the full k-points, this state lies 76 meV per Cu below the state without moments.", "Without a U, the gap in r²SCAN of a compound with moments on an open d shell can be several times too narrow."]}}